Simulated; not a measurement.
{"formula": "Zn4Ta2O9", "space_group": "Pbcn", "property": "orbital make-up of the electronic states", "method": {"name": "r²SCAN, with Löwdin's projections of the states", "program": "our DFT code", "known_error": "In our tests on 61 crystals, our DFT code and VASP agreed within 0.05 eV on a centre and 1 point on a share nine times in ten, but another choice of orbitals often changes a share by 10 to 60% of itself, and typically moves a centre by 0.1 eV, or by 0.3 for an early metal's d and 0.7 for a metal's p."}, "notes": ["Our DFT code projects the states on free atoms' orbitals, made orthogonal by Löwdin's method, and our own script averages over energy, so counts and shares are approximate.", "A shell's centre is the mean energy of the middle 80% of its filled states, over all its element's atoms, and its marks are the means around their 10% and 90% points. Its count includes its share of the bonds, so a formally empty shell has one too.", "What a shell has below the lowest energy that is counted, as in the 2s bands of N, O and F, is left out, so its count can be short.", "In our tests against measurement (in arXiv:1505.05245 and arXiv:2007.11150), r²SCAN put the d states of Zn and Cd 1.6 to 3.2 eV too high.", "Energies are from the valence-band top, and states are counted down to −12 eV, or −17 for Zn 3d. A shell may have gaps between its marks, so its centre is a mean and needn't be a level. Weight in a distant band can pull a mark far out, and the centre too.", "The shares of the highest filled and the lowest empty state are means over any states that are degenerate with them. Those within 0.3 eV can differ, since a flatter band nearby can outweigh that state.", "These states are calculated without spin–orbit coupling, which would split Ta 5d.", "The remaining notes are on the crystal's structure and ground state.", "In a wide-gap oxide of Ti, V, Nb, Ta, Mo or W, the gap in r²SCAN is typically 0 to 15% below the measured edge of absorption, by our tests."], "caution": "Some of these results are doubtful; see the notes after them.", "structure": {"cell": {"a": 8.936, "b": 5.156, "c": 14.336}, "sites": [["Zn", "8d", 0.163, 0.0037, 0.0016], ["Zn", "8d", 0.1647, 0.003, 0.8001], ["Ta", "8d", 0.0191, 0.4988, 0.1422], ["O", "4c", 0, 0.7823, 0.25], ["O", "8d", 0.0069, 0.1702, 0.4147], ["O", "8d", 0.1437, 0.3547, 0.2496], ["O", "8d", 0.1603, 0.3255, 0.9038], ["O", "8d", 0.1675, 0.3413, 0.5733]], "relaxed_in": "r²SCAN", "starting_structure": "a calculated one from the Alexandria database"}, "values": {"filled_shells": {"Zn 3d": {"electrons_per_atom": 9.9, "centre_eV": -4.44, "lower_mark_eV": -5.5, "upper_mark_eV": -2.3}, "Ta 5d": {"electrons_per_atom": 2.3, "centre_eV": -3.96, "lower_mark_eV": -6.0, "upper_mark_eV": -1.5}, "O 2p": {"electrons_per_atom": 5.1, "centre_eV": -2.85, "lower_mark_eV": -5.7, "upper_mark_eV": -0.7}}, "shares_within_0.3_eV_of_the_valence_band_top_percent": {"O 2p": 81, "Zn 3d": 17, "Ta 5d": 1, "the rest": 2}, "shares_within_0.3_eV_of_the_conduction_band_bottom_percent": {"Ta 5d": 48, "O 2p": 10, "the rest": 41}, "shares_of_the_highest_filled_state_percent": {"O 2p": 82, "Zn 3d": 17, "the rest": 1}, "shares_of_the_lowest_empty_state_percent": {"Ta 5d": 37, "O 2p": 7, "the rest": 56}}, "ground_state": {"method": "r²SCAN", "program": "our DFT code", "energy_above_hull_meV_per_atom": 34, "magnetic_order": "none"}, "notes_on_the_results": {"notes": ["The rest of the states lies in shells that aren't named, such as most elements' outer s, or in no orbital, as between the atoms. At the conduction-band bottom it is so large that the named shells are a poor description. Most metals' empty p shells aren't projected on, so their neighbours' counts and shares take in part of that weight."]}, "run_times": {"this_property": ["Our DFT code, r²SCAN single point with density of states (60 atoms, 45 k-points, 308-point k-mesh for the density of states): 3.8 min on 16 vCPUs (Intel Xeon)."]}}